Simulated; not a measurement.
{"material": "amorphous SiO₂/largely crystalline HfO₂ with an oxide layer of 75% Dy and 25% B", "family": "dipole layers between amorphous silica and largely crystalline hafnia", "design": {"dopant": "Dy", "codopant": "B", "share": 25}, "added_cations_1e14_per_cm2": {"B": 1.81, "Dy": 5.44}, "method": "Learned potentials made this structure. NEP89 quenched the two films, and PET-MAD relaxed them, and then, with every mass set to 25 u, melted the middle of the stack at 5000 K, held it at 3200 K for 4.5 ps, cooled it to 1400 K in 9 ps and then to 100 K, and relaxed it. r²SCAN in our DFT code at 500 eV (PAW, Γ point, dipole correction) then relaxed it for up to 12 steps, towards 0.12 eV/Å. Atoms tagged 0 stayed where the potentials put them, and those tagged 2 moved as one body. The undoped stacks' and crystalline oxides' values were calculated beforehand in our DFT code, with the same PAW files. A threshold shift is the vacuum step of a blank, which is the same stack with a layer of HfO₂, less this stack's. The learned potential is poor for open 4f shells, so it melted Y in place of Dy, and only the DFT relaxation tells the two apart. There Dy is trivalent, with its 4f electrons held in the core, so their levels are left out of the gap.", "check_against_measurements": "This method missed its check: for six elements, differences between mean shifts were 0.32 V off, where 0.25 was allowed and predicting no change gives 0.44. That supports a large change's direction, and not its size. The other quantities are unchecked. No measured shift was compared for B. Measured with Dy alone, in other stacks: about −0.25 V from a 1 nm cap, of which an unknown share reached the interface (Van Elshocht et al., Journal of Vacuum Science and Technology B 27, 209, 2009).", "limits": "There is no silicon channel, gate metal or fixed charge, and the layer was put at the interface by hand. The potentials have no explicit long-range electrostatics. PET-MAD's energies favour large dipoles more than r²SCAN's do, so it probably exaggerates differences between layers. The slab's free faces can set its gap. The melt's height is fixed by an assumed volume for each oxide, which the added thickness mostly repeats.", "note": "This is one small glass. Its step scatters from glass to glass by 0.6 to 1.2 V, depending on the layer, so only the mean of many is a prediction. A state's shares are as our DFT code divides it among the atoms, and another division would give other shares.", "caution": "Some of these results are doubtful; see the notes after them.", "zero_of_the_shifts": "The blank only adds HfO₂ to HfO₂, which should shift nothing, yet its vacuum step lies 0.26 ± 0.05 V from that of the stack with no layer, for an unknown cause. So the zero of these shifts is unsure by about that much, and those from the blank were mostly more negative than the measured ones. This layer's mean shift is negative from the blank and positive from the stack with no layer, so the calculation doesn't show which way it moves a threshold.", "threshold_shift_of_all_cells_V": {"mean": -0.259, "standard_error": 0.069, "cells": 128, "mean_from_the_stack_with_no_layer": 0.006}, "r2SCAN": {"vacuum_step_hafnia_less_silica_eV": -1.317, "slab_gap_eV": 3.99, "highest_filled_state_shares": {"Si": 0.02, "O": 0.95, "Hf": 0.01, "Dy": 0.02, "B": 0.0}, "lowest_empty_state_shares": {"Si": 0.0, "O": 0.39, "Hf": 0.61, "Dy": 0.0, "B": 0.0}, "threshold_shift_V": -0.658, "largest_force_left_eV_per_angstrom": 0.077, "dopants": {"B": {"effective_coordination_number": 3.49, "oxygen_bond_angstrom": 1.431, "share_of_its_oxygens_on_Si": 0.43, "share_of_its_oxygens_on_Hf": 0.43}, "Dy": {"effective_coordination_number": 5.03, "oxygen_bond_angstrom": 2.266, "share_of_its_oxygens_on_Si": 0.44, "share_of_its_oxygens_on_Hf": 0.56}}, "Si_O_Si_bridges": 42, "oxygens_on_one_Si": 12, "O_O_bonds": 0}, "structure_from_the_learned_potentials": {"cell_angstrom": [10.5, 10.5, 29.0], "elements": "Si Si O O O Si O Si Si O O Si O O Si O O O O O O Si O O Si Si Si Si O O O Si O O O O Si O Si O O O O O Si O O O Si O O Si O Si O O Si O O O Si O Si O O O O O Si O Si O O O O Hf O Hf O Hf O O Hf O Hf Hf O O Hf O O O Hf O Hf O Hf O O O Hf O Hf O Hf Hf O Hf O O O O O O O O O O O O Hf O O O O Hf Hf O O Hf O O O Hf Hf Hf O Hf O O Hf O O O O O Dy O O Dy B O O O Dy B Dy O Dy O O O O Dy", "tags": "01101100010001111011011010111101100111011111110010010011101000001100010021211111222212222112121221111122111221211121212122121212122221222111221111111111111111111111", "positions_angstrom": [[5.265, 9.789, 6.237], [7.601, 5.723, 9.282], [0.422, 4.95, 11.467], [4.364, 3.748, 6.642], [8.598, 5.056, 10.384], [1.526, 4.492, 12.628], [2.082, 4.79, 7.293], [4.171, 7.804, 8.251], [0.012, 1.104, 6.964], [2.048, 0.113, 12.4], [4.382, 6.175, 7.97], [0.307, 8.926, 5.973], [2.952, 1.602, 7.447], [6.169, 8.37, 14.276], [9.119, 9.107, 11.198], [7.093, 1.075, 15.313], [7.846, 8.366, 11.926], [5.263, 8.869, 7.615], [7.232, 2.282, 10.427], [9.716, 2.724, 10.844], [6.665, 4.502, 8.763], [4.072, 8.197, 11.399], [1.777, 2.929, 9.19], [0.81, 10.486, 6.076], [8.489, 1.739, 11.314], [8.231, 9.89, 6.21], [1.476, 9.065, 12.673], [6.834, 7.033, 11.817], [2.807, 3.937, 11.821], [4.136, 1.743, 11.907], [0.596, 0.721, 8.462], [8.449, 0.899, 14.379], [3.671, 9.044, 14.778], [3.448, 6.298, 5.601], [4.139, 8.991, 5.311], [9.314, 8.348, 9.775], [3.354, 0.442, 11.453], [5.247, 3.871, 10.887], [2.056, 1.378, 8.78], [5.434, 3.354, 15.842], [8.816, 0.193, 10.99], [2.57, 8.05, 12.009], [6.768, 6.731, 10.211], [4.861, 3.636, 13.551], [9.988, 4.253, 10.339], [4.447, 9.767, 11.554], [1.498, 8.148, 5.182], [10.365, 4.466, 8.769], [4.915, 8.05, 15.191], [6.758, 9.815, 5.551], [2.825, 8.132, 7.392], [6.137, 3.242, 9.683], [8.307, 6.558, 8.062], [2.994, 7.885, 5.784], [3.972, 7.933, 9.812], [2.815, 0.562, 9.922], [4.271, 3.336, 12.064], [8.932, 0.849, 6.601], [0.018, 8.854, 11.987], [9.318, 9.075, 5.283], [3.603, 5.219, 6.862], [0.397, 2.699, 6.854], [4.455, 2.186, 7.249], [5.073, 0.924, 6.412], [5.226, 7.289, 12.064], [1.979, 5.672, 13.581], [5.297, 2.321, 8.648], [10.45, 8.149, 7.391], [1.056, 3.74, 7.962], [8.726, 9.932, 13.89], [9.045, 8.014, 8.22], [8.076, 9.159, 7.643], [2.012, 5.837, 23.759], [3.86, 10.1, 18.117], [9.007, 5.837, 23.755], [9.271, 8.623, 18.279], [5.656, 7.257, 20.292], [4.0, 5.949, 19.618], [8.988, 4.741, 20.23], [7.3, 0.414, 19.596], [9.001, 3.027, 23.815], [2.006, 0.586, 23.765], [0.258, 1.878, 23.393], [0.262, 0.625, 21.809], [8.85, 5.706, 16.703], [9.014, 9.716, 22.295], [9.012, 0.588, 23.766], [0.258, 3.351, 22.006], [3.76, 7.126, 23.391], [5.424, 10.101, 20.178], [5.467, 4.563, 20.179], [5.509, 8.276, 23.818], [7.094, 5.675, 19.654], [5.505, 0.586, 23.751], [2.003, 9.078, 17.991], [7.267, 0.619, 21.809], [2.01, 4.464, 22.287], [9.946, 5.987, 14.923], [2.029, 5.008, 19.974], [3.563, 2.398, 18.657], [5.556, 5.287, 16.53], [8.718, 6.711, 18.774], [9.005, 4.462, 22.289], [7.245, 5.873, 21.809], [0.099, 5.868, 19.602], [3.759, 0.807, 19.691], [0.896, 2.513, 19.189], [5.502, 4.466, 22.291], [2.012, 3.029, 23.816], [0.329, 5.192, 17.714], [2.01, 8.279, 23.817], [9.129, 7.9, 16.492], [2.0, 10.313, 19.997], [7.308, 9.212, 18.514], [7.264, 8.597, 22.006], [8.769, 1.621, 18.926], [5.505, 5.834, 23.769], [9.074, 9.868, 20.198], [3.747, 0.617, 21.804], [5.704, 6.462, 18.164], [5.51, 9.708, 22.288], [5.502, 3.027, 23.816], [3.357, 7.762, 18.961], [3.76, 8.593, 21.998], [8.663, 3.931, 15.696], [3.754, 1.877, 23.385], [2.126, 3.676, 18.135], [3.756, 3.341, 21.99], [3.607, 5.076, 17.766], [7.259, 7.126, 23.393], [0.262, 8.597, 21.996], [0.264, 5.874, 21.804], [7.252, 3.347, 21.996], [0.068, 0.857, 19.651], [0.262, 7.13, 23.387], [2.011, 9.715, 22.289], [3.764, 5.87, 21.807], [5.319, 8.49, 18.677], [3.863, 1.859, 14.868], [7.588, 6.047, 12.86], [7.255, 1.88, 23.387], [9.014, 8.277, 23.818], [7.15, 6.206, 15.76], [7.334, 4.519, 17.864], [0.189, 10.138, 18.037], [2.143, 10.318, 16.123], [1.388, 1.73, 15.001], [0.569, 7.768, 19.004], [2.044, 7.962, 16.321], [8.227, 7.896, 14.388], [4.694, 2.935, 14.742], [5.358, 8.721, 16.645], [9.674, 1.492, 15.283], [4.395, 6.508, 15.42], [9.066, 4.375, 13.698], [2.296, 9.09, 15.322], [5.019, 0.476, 16.231], [1.306, 8.949, 14.261], [7.856, 2.428, 17.006], [1.8, 3.476, 16.199], [0.692, 3.37, 13.488], [6.211, 1.217, 18.088], [8.316, 1.955, 12.961], [1.655, 5.864, 15.618]]}, "structure_after_r2SCAN": {"cell_angstrom": [10.5, 10.5, 29.0], "elements": "Si Si O O O Si O Si Si O O Si O O Si O O O O O O Si O O Si Si Si Si O O O Si O O O O Si O Si O O O O O Si O O O Si O O Si O Si O O Si O O O Si O Si O O O O O Si O Si O O O O Hf O Hf O Hf O O Hf O Hf Hf O O Hf O O O Hf O Hf O Hf O O O Hf O Hf O Hf Hf O Hf O O O O O O O O O O O O Hf O O O O Hf Hf O O Hf O O O Hf Hf Hf O Hf O O Hf O O O O O Dy O O Dy B O O O Dy B Dy O Dy O O O O Dy", "tags": "01101100010001111011011010111101100111011111110010010011101000001100010021211111222212222112121221111122111221211121212122121212122221222111221111111111111111111111", "positions_angstrom": [[5.265, 9.789, 6.237], [7.558, 5.754, 9.275], [0.381, 5.161, 11.375], [4.364, 3.748, 6.642], [8.554, 5.129, 10.398], [1.438, 4.718, 12.569], [2.082, 4.79, 7.293], [4.171, 7.804, 8.251], [0.012, 1.104, 6.964], [1.9, 0.169, 12.352], [4.382, 6.175, 7.97], [0.307, 8.926, 5.973], [2.952, 1.602, 7.447], [5.957, 8.985, 14.113], [9.053, 9.245, 11.132], [6.814, 1.615, 15.196], [7.694, 8.612, 11.81], [5.263, 8.869, 7.615], [7.221, 2.349, 10.381], [9.73, 2.826, 10.826], [6.665, 4.502, 8.763], [3.983, 8.312, 11.374], [1.785, 2.932, 9.18], [0.81, 10.486, 6.076], [8.476, 1.894, 11.297], [8.231, 9.89, 6.21], [1.364, 9.132, 12.634], [6.744, 7.226, 11.724], [2.712, 4.107, 11.791], [3.966, 1.861, 12.023], [0.596, 0.721, 8.462], [8.225, 1.389, 14.359], [3.475, 9.702, 14.74], [3.448, 6.298, 5.601], [4.139, 8.991, 5.311], [9.303, 8.415, 9.765], [3.254, 0.535, 11.505], [5.154, 3.885, 10.831], [2.056, 1.378, 8.78], [5.213, 3.999, 15.784], [8.833, 0.345, 10.987], [2.461, 8.146, 11.926], [6.714, 6.812, 10.147], [4.78, 3.932, 13.453], [9.962, 4.35, 10.324], [4.356, 9.87, 11.598], [1.498, 8.148, 5.182], [10.365, 4.466, 8.769], [4.732, 8.677, 15.063], [6.758, 9.815, 5.551], [2.825, 8.132, 7.392], [6.099, 3.267, 9.67], [8.307, 6.558, 8.062], [2.994, 7.885, 5.784], [3.946, 8.013, 9.795], [2.82, 0.612, 9.942], [4.156, 3.462, 12.031], [8.932, 0.849, 6.601], [-0.141, 8.925, 12.046], [9.318, 9.075, 5.283], [3.603, 5.219, 6.862], [0.397, 2.699, 6.854], [4.455, 2.186, 7.249], [5.073, 0.924, 6.412], [5.152, 7.415, 12.028], [1.836, 5.915, 13.515], [5.297, 2.321, 8.648], [10.45, 8.149, 7.391], [1.056, 3.74, 7.962], [8.6, 10.407, 13.981], [9.045, 8.014, 8.22], [8.076, 9.159, 7.643], [1.677, 6.639, 23.623], [3.517, 10.832, 17.913], [8.672, 6.639, 23.619], [8.941, 9.348, 18.088], [5.363, 8.0, 20.151], [3.674, 6.693, 19.486], [8.657, 5.508, 20.102], [6.972, 1.148, 19.464], [8.665, 3.83, 23.679], [1.671, 1.388, 23.629], [-0.077, 2.68, 23.257], [-0.073, 1.427, 21.673], [8.587, 6.336, 16.611], [8.679, 10.518, 22.159], [8.677, 1.39, 23.631], [-0.078, 4.153, 21.871], [3.424, 7.929, 23.255], [5.098, 10.829, 20.042], [5.144, 5.32, 20.054], [5.174, 9.079, 23.682], [6.776, 6.423, 19.53], [5.17, 1.388, 23.615], [1.675, 9.766, 17.889], [6.932, 1.422, 21.673], [1.675, 5.266, 22.152], [9.715, 6.539, 14.813], [1.694, 5.776, 19.857], [3.194, 3.17, 18.632], [5.28, 5.961, 16.445], [8.39, 7.464, 18.651], [8.67, 5.264, 22.153], [6.91, 6.675, 21.673], [-0.238, 6.642, 19.494], [3.44, 1.521, 19.526], [0.494, 3.274, 19.032], [5.167, 5.268, 22.156], [1.677, 3.831, 23.68], [0.022, 5.94, 17.621], [1.674, 9.081, 23.681], [8.937, 8.509, 16.353], [1.667, 11.069, 19.846], [7.005, 9.955, 18.368], [6.929, 9.399, 21.87], [8.409, 2.345, 18.747], [5.17, 6.637, 23.634], [8.741, 10.635, 20.065], [3.412, 1.42, 21.668], [5.372, 7.179, 18.044], [5.175, 10.51, 22.152], [5.167, 3.829, 23.68], [3.057, 8.531, 18.932], [3.425, 9.395, 21.862], [8.349, 4.586, 15.606], [3.419, 2.679, 23.249], [1.774, 4.445, 18.053], [3.421, 4.143, 21.854], [3.289, 5.805, 17.634], [6.924, 7.928, 23.257], [-0.073, 9.399, 21.86], [-0.071, 6.676, 21.668], [6.917, 4.149, 21.86], [-0.274, 1.593, 19.496], [-0.073, 7.932, 23.251], [1.676, 10.517, 22.154], [3.428, 6.672, 21.671], [5.014, 9.206, 18.551], [3.542, 2.507, 14.947], [7.501, 6.326, 12.819], [6.92, 2.682, 23.251], [8.679, 9.079, 23.683], [6.886, 6.895, 15.695], [7.02, 5.225, 17.755], [-0.138, 10.875, 17.885], [1.661, 10.761, 15.884], [1.073, 2.328, 15.108], [0.228, 8.523, 18.889], [2.009, 8.503, 16.382], [8.01, 8.379, 14.273], [4.47, 3.491, 14.724], [5.159, 9.341, 16.524], [9.339, 2.143, 15.284], [4.193, 7.141, 15.242], [8.966, 4.824, 13.64], [2.102, 9.515, 15.273], [4.798, 1.044, 16.081], [1.255, 8.884, 14.223], [7.449, 3.108, 16.858], [1.427, 4.176, 16.139], [0.53, 3.644, 13.405], [5.829, 1.892, 17.959], [8.184, 2.271, 12.879], [1.386, 6.556, 15.458]]}, "notes_on_the_results": {"known_limit": "Where our DFT code holds a lanthanide's 4f shell in the core, it uses pslibrary's PAW files with an added f projector. That projector was set by agreement with VASP, so a repeat in VASP isn't wholly independent. "}, "run_times": ["melt and quench of 2 cells with the learned potential PET-MAD, 64 runs (164 atoms): 3,274 to 5,510 s each on 4 vCPUs (AMD EPYC).", "r²SCAN relaxation in our DFT code, 128 runs (164 atoms): 138 to 979 s each on 16 vCPUs (AMD EPYC, Intel Xeon).", "HSE06 single point in our DFT code, 4 runs (164 atoms): 504 to 807 s each on 16 vCPUs (AMD EPYC)."]}